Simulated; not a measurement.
{"formula": "TlCuScCl6", "space_group": "C2", "property": "magnetic ground state among collinear orders", "method": {"name": "r²SCAN+rVV10", "program": "dft", "known_error": "On insulators without a U in our tests, it told rightly whether a magnet has a net moment or is an antiferromagnet in 124 of 135, missed measured ordered moments by 0.4 μB on average, and gave an order to 9 of 22 that really have none. Its competing phases and elements may have used any of our builds. Put on one zero, their energies agreed within 0.13 meV per atom in nine of ten, but about one magnetic run in fifty ended in another state."}, "notes": ["The moments are spins alone, and a site's is that within a sphere whose radius is about 0.4 of its atom's shortest bond.", "A label such as Cl1 counts that element's sites, in the structure's order.", "The values with spin–orbit coupling rest on a further run, with no atom moved and the spins started along c. All the others leave it out.", "r²SCAN binds monovalent Cu in halides too weakly against divalent Cu and the metal, by 0.3 to 0.5 eV for each Cu atom in our tests against measurement. So it makes the real CuCl, CuBr and CuI unstable, and halides with less Cu too stable.", "Without a U, the gap in r²SCAN+rVV10 of a compound with moments on an open d shell can be several times too narrow."], "caution": "Some of these results are doubtful; see the notes after them.", "structure": {"cell": {"a": 6.733, "b": 10.603, "c": 6.831, "beta": 95.25}, "sites": [["Tl", "2a", 0, 0, 0], ["Cu", "2b", 0, 0.3143, 0.5], ["Sc", "2b", 0, 0.6589, 0.5], ["Cl", "4c", 0.1176, 0.4704, 0.7106], ["Cl", "4c", 0.1775, 0.7934, 0.7413], ["Cl", "4c", 0.1872, 0.1645, 0.6775]], "relaxed_in": "r²SCAN+rVV10", "starting_structure": "a calculated one from the Alexandria database"}, "values": {"magnetic_order": "antiferromagnetic", "kind_of_order_is_decided_in_this_method": true, "net_moment_μB_per_formula_unit": 0.0, "site_moments_μB": {"Cu": [0.58, -0.58], "Cl1": [0.09, -0.09], "Cl3": [0.07, -0.07]}, "with_spin_orbit": {"sizes_of_spin_moments_μB": {"Cu": 0.57}}, "without_it_on_the_same_k_points": {"sizes_of_spin_moments_μB": {"Cu": 0.58}}, "list_of_orders": [{"order": "the ground state's order (spins opposed in none of the Cu–Cu pairs at 6.28 Å and all at 6.83 Å)", "energy_meV_per_magnetic_atom": -1.8}, {"order": "spins opposed in half of the Cu–Cu pairs at 6.28 Å and none at 6.83 Å", "energy_meV_per_magnetic_atom": -1.3}, {"order": "spins opposed in all of the Cu–Cu pairs at 6.28 Å and all at 6.83 Å", "energy_meV_per_magnetic_atom": -0.8}, {"order": "parallel spins", "energy_meV_per_magnetic_atom": 0}]}, "ground_state": {"method": "r²SCAN+rVV10", "program": "dft", "energy_above_hull_meV_per_atom": 38}, "notes_on_the_results": {"notes": ["By their coarse meshes of k-points, the list's energies can be several meV off.", "Spins are parallel out to 6.73 Å, and opposed in all of the Cu–Cu pairs at 6.83 Å and in all at 9.05 Å. The spins form alternating (001) layers, 6.8 Å apart. With its spins parallel, the net moment is 1.00 μB per formula unit, which counts the spin outside the spheres too.", "This is the lowest state found from seven collinear starts. The list's distances and energies, per Cu, are from rougher runs with fewer k-points, on the structure relaxed from parallel spins. With the full k-points, and relaxed only where that promised a gain, this state lies 1.7 meV per Cu below parallel spins. Relaxing this order promised next to no gain, so its structure is the one to which the parallel start relaxed. The list leaves out further states, from +0.7 up."]}}